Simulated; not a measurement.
{"formula": "BaGeTe2", "space_group": "C2/c", "property": "relaxed structure and formation energy", "method": {"name": "r²SCAN+rVV10", "program": "dft"}, "notes": ["A learned potential took the relaxation's first steps, and DFT finished it. No distortion of lower symmetry was looked for, except any that an order of spins or orbitals brings, so the crystal may be unstable against one.", "The values with spin–orbit coupling rest on a further run, with no atom moved. All the others leave it out.", "The hull is built from a list of measured and predicted phases of these elements, in the same method. Most of those were relaxed by a learned potential and then loosely by DFT, which in a few left the potential's cell as it was.", "The formation energy is relative to bcc Ba, diamond Ge and trigonal Te.", "Our list of phases has no other structure of this formula, so none was compared.", "The gap in r²SCAN+rVV10 is typically 20 to 30% too narrow, by our tests."], "values": {"formation_energy_eV_per_atom": -0.982, "energy_above_hull_meV_per_atom": 141, "cohesive_energy_eV_per_atom": 3.81, "band_gap_eV": 1.63, "gap_is_direct": false, "least_direct_gap_eV": 1.85, "density_g_per_cm3": 5.08, "volume_Å3_per_atom": 38.03, "magnetic_order": "none", "formation_energy_with_spin_orbit_eV_per_atom": -0.976, "band_gap_with_spin_orbit_eV": 1.58, "least_direct_gap_with_spin_orbit_eV": 1.8, "dimensions_of_bonding": 3, "is_polar": false, "nearest_neighbours_Å": {"Ge–Te": 2.76, "Ba–Te": 3.42}, "neighbours": {"Ba": "6 Te (2 at 3.42, 2 at 3.45 and 2 at 3.50 Å) [BaTe₆ octahedron, angles 78 to 98°]", "Ge": "4 Te (2 at 2.76 and 2 at 3.10 Å, the nearest two 102° apart) [GeTe₄, with angles of 93, 97, 102 and 165°]", "Te": "2 Ge at 2.76 and 3.10 Å (87° apart) and 3 Ba (1 at 3.42, 1 at 3.45 and 1 at 3.50 Å)"}, "lowest_mixture_of_other_formulas": [{"formula": "Ba2Ge2Te5", "space_group": "Pna2_1", "share_of_atoms": 0.75, "formation_energy_eV_per_atom": -1.027, "structure_is_from": "the Materials Project"}, {"formula": "BaTe", "space_group": "Fm-3m", "share_of_atoms": 0.167, "formation_energy_eV_per_atom": -2.114, "structure_is_from": "the Materials Project"}, {"formula": "Ge", "share_of_atoms": 0.083}], "energy_above_that_mixture_meV_per_atom": 141}, "structure": {"cell": {"a": 9.055, "b": 10.294, "c": 7.645, "beta": 121.36}, "sites": [["Ba", "4e", 0, 0.1373, 0.25], ["Ge", "4e", 0, 0.5649, 0.25], ["Te", "8f", 0.223, 0.396, 0.2202]], "relaxed_in": "r²SCAN+rVV10", "before_relaxation": {"source": "a calculated one from the Alexandria database", "space_group": "C2/c", "cell": {"a": 9.299, "b": 10.382, "c": 7.794, "beta": 122.35}, "sites": [["Ba", "4e", 0, 0.1359, 0.25], ["Ge", "4e", 0, 0.5642, 0.25], ["Te", "8f", 0.2202, 0.3966, 0.2206]]}}, "notes_on_the_results": {"notes": ["Through its 6 Te, Ba shares edges with 4 Ba and 3 Ge, and corners with 4 Ba (Ba–Te–Ba 172°) and 6 Ge. Through its 4 Te, Ge shares edges with 3 Ba and 2 Ge, and corners with 6 Ba.", "No moments survive from a start with parallel spins.", "The band gap is indirect, from the zone-boundary point k = (0.5, 0.5, 0) to a point near k = (0.92, 0, −0.58). The least direct gap lies at a point near k = (0.82, 0, −0.66). Here k is in the reciprocal axes of the conventional cell."], "on_the_method": {"known_error": "On compounds with a large volume per atom in our tests, it missed measured formation enthalpies by 0.06 eV per atom and volumes by 1.7% on average. Its competing phases and elements may have used any of our builds. Put on one zero, their energies agreed within 0.13 meV per atom in nine of ten, but about one magnetic run in fifty ended in another state."}}, "run_times": {"relaxation_and_ground_state": ["The learned potential PET-MAD, first guess at the structure, which DFT may not use (8 atoms): 16 s on 4 vCPUs (AMD EPYC).", "r²SCAN+rVV10 single point, 2 runs (8 atoms): 9 s (3×3×3 k-mesh) and 19 s (32 k-points, spin-polarised) on 4 vCPUs (AMD EPYC).", "r²SCAN+rVV10 relaxation (8 atoms, 32 k-points, 9 steps): 27 s on 4 vCPUs (AMD EPYC).", "r²SCAN+rVV10 relaxation (8 atoms, 128 k-points, 5 steps): 13 s on 16 vCPUs (AMD EPYC).", "r²SCAN+rVV10 single point with band energies (8 atoms, 36 k-points, bands at 72 k-points): 9 s on 16 vCPUs (AMD EPYC).", "r²SCAN+rVV10 single point with band energies, 3 runs (8 atoms, 36 k-points): from 15 s (bands at 26 k-points) to 21 s (bands at 48 k-points) on 4 vCPUs (AMD EPYC), summing to 56 s.", "r²SCAN+rVV10+SOC single point with band energies (8 atoms, 3×3×3 k-mesh, bands at 13 k-points): 10 s on 16 vCPUs (AMD EPYC).", "Together these used 17 vCPU-minutes."]}}